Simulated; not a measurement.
{"formula": "InAlSb2", "space_group": "I-42d", "property": "a calculation that gave no result", "of": {"calculation": "a search for hops corrected by DFT", "settings": {"ion": "Sb", "by": "interstitial", "charge": 0, "directions": 3}}, "method": {"name": "a search for hops corrected by DFT, for the crystal as relaxed in r²SCAN+rVV10", "program": "UPET 0.3.1, and the DFT code"}, "notes": ["The remaining notes are on the crystal's structure and ground state.", "Without spin–orbit coupling, a narrow gap in r²SCAN+rVV10 of a compound of Sb, Te, Hg or Tl can be too wide as well as too narrow.", "With spin–orbit coupling a gap in r²SCAN+rVV10 is usually too narrow, so it needn't be nearer the real one than the gap without."], "caution": "Some of these results are doubtful; see the notes after them.", "structure": {"cell": {"a": 6.335, "c": 12.634}, "sites": [["In", "4a", 0, 0, 0], ["Al", "4b", 0, 0, 0.5], ["Sb", "8d", 0.271, 0.25, 0.125]], "relaxed_in": "r²SCAN+rVV10", "starting_structure": "a calculated one from the Alexandria database"}, "ground_state": {"method": "r²SCAN+rVV10", "program": "dft", "energy_above_hull_meV_per_atom": 0, "magnetic_order": "none"}, "notes_on_the_results": {"notes": ["No barrier is given for interstitial Sb in a neutral cell in all three directions, since DFT didn't settle the saddle in 10 steps from the learned potential's structure. The search ran in the learned potential PET-MAD, in a supercell of 64 atoms that repeats every 12.7 Å, with the crystal's lattice held. The supercell is neutral, but its interstitial may pass charge to the crystal's bands, and a real one may be charged. As the potential relaxes it in this supercell, without DFT, the interstitial can rest in several forms. Form A is a pair of Sb atoms 2.77 Å apart that share one Sb site. Form B, which is 0.06 eV higher, is at (0.14, 0.31, 0.32), with 1 In at 2.70 Å and 2 Sb at 2.81 Å (1 atom of In has moved 1.2 Å). Form C, which is 0.12 eV higher, is a pair of Sb atoms 2.76 Å apart that share one Sb site. Form D, which is 0.26 eV higher, is at (0.25, 0.27, 0.38), with 2 Al at 2.90 Å, 2 In at 3.02 Å and 6 Sb at 3.19 to 3.23 Å. In r²SCAN+rVV10, form A is the lowest, and form C is 0.28 eV higher, form B is 0.32 eV higher and form D is 0.84 eV higher. As DFT relaxed form B, an atom moved 0.8 Å, so its energy may be another form's. Energies are counted from the interstitial's lowest form, and the potential's values, in the same supercell, are in brackets. Those, and the lengths of the hops, come from structures that the potential relaxed and DFT didn't. The interstitial's hops calculated in r²SCAN+rVV10 are one from form A to form B, in which 2 atoms move together, by 2.08 and 1.49 Å, with its saddle at 0.17 eV (0.40); one from form C to form B, in which 2 atoms move together, by 2.04 and 1.37 Å, at 0.18 eV (0.39); one from form C to form B, in which 2 atoms move together, by 2.31 and 1.37 Å, at 0.26 eV (0.50); one from form A to form C, of 2.33 Å along ⟨201⟩, at 0.28 eV (0.44); one from form A to form C, in which 3 atoms move together, by 2.10, 1.49 and 1.37 Å, at 0.35 eV (0.49); one from form C to form C, in which 3 atoms move together, by 1.60, 1.37 and 1.37 Å, at 0.69 eV (0.47); one from form B to form D, of 1.05 Å, at 1.62 eV (0.33). DFT's steps broke off before they had settled the saddle at 1.62 eV and the saddle at 0.35 eV, so each of those energies is only the last step's, and is no result. The potential's own energies, on structures that it relaxed and DFT didn't, give 0.44 eV in this supercell. Taken as they stand, DFT's give a path in all three directions at 0.32 eV. That figure comes from a run that broke down, so it is no result. For such a defect a potential can be much farther from DFT than for a simple ion in a salt. In the supercell the potential has 0.40 eV for the saddle that limits its own easiest path, and on the same structures, with no atom moved, a second potential, PET-OMat, has 0.30 eV.", "In hindsight, the atoms don't move in step in the hop whose moves are 2.10, 1.49 and 1.37 Å, though they're said to move together. At the top of its path, at least one of them has under a third of the fastest one's pace, for the length of its move."]}, "run_times": {"this_calculation": ["The learned potential PET-MAD, relaxations and nudged elastic bands for an interstitial's hops (65 atoms, at least 29 paths, minima and saddles relaxed again with 321 atoms): 65 min on 16 vCPUs (AMD EPYC).", "The learned potential PET-MAD, finite-difference Hessian to precondition DFT's steps, 11 runs (65 atoms): 57 to 78 s each on 4 vCPUs (AMD EPYC), summing to 12 min.", "r²SCAN+rVV10 single point, 56 runs (65 atoms, 1 k-point, spin-polarised): 17 to 58 s each on 16 vCPUs, summing to 25 min.", "Together these used 25 vCPU-hours."]}}